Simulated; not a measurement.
{"formula": "Cr6NiIr5", "space_group": "Immm", "property": "electric field gradients and quadrupole couplings", "method": {"name": "r²SCAN", "program": "our DFT code", "known_error": "These runs use our DFT code's usual PAW data, as the ground state did."}, "notes": ["The gradients are for atoms at rest. Vzz is the tensor's principal value of largest size. A coupling is the size of eQVzz/h, for the isotope's tabulated quadrupole moment Q (Stone, IAEA, INDC(NDS)-0833, 2021). A site's number counts its element's sites in the structure's order.", "Spin–orbit coupling is left out, which can move the gradients at and beside Ir. In our tests it moved some heavy elements' by next to nothing, and Bi's in Bi₂Se₃ by over half.", "The gradients are those of the magnetic state, whose order, uneven filling of the orbitals or slight distortion can give a site a gradient or an asymmetry that the structure's symmetry forbids. Where it makes a site's atoms differ, the largest is given. An NQR line leaves out the hyperfine field of that order, which would split it.", "The remaining notes are on the crystal's structure and ground state.", "r²SCAN puts the magnetic metals Cr, Fe and Co too low in energy beside many of their compounds, so one that has been made can seem unstable, most of all where that element is among its competing phases.", "r²SCAN can give a metal moments that are too large, or that the real one lacks, and can choose the wrong order.", "r²SCAN's large moments on Cr made several metals' volumes over 5% too large in our tests."], "caution": "Some of these results are doubtful; see the notes after them.", "structure": {"cell": {"a": 3.795, "b": 7.398, "c": 11.37}, "sites": [["Cr", "4g", 0, 0.2473, 0], ["Cr", "8l", 0, 0.251, 0.3349], ["Ni", "2b", 0, 0.5, 0.5], ["Ir", "2c", 0.5, 0.5, 0], ["Ir", "4i", 0, 0, 0.1608], ["Ir", "4j", 0.5, 0, 0.331]], "relaxed_in": "r²SCAN", "starting_structure": "a calculated one from the Alexandria database"}, "values": {"sites": {"Cr1": {"Vzz_1e21_V_per_m2": -1.13, "asymmetry": 0.71, "isotope": "53Cr", "quadrupole_coupling_size_MHz": 4.08, "highest_NQR_line_MHz": 2.21}, "Cr2": {"Vzz_1e21_V_per_m2": -1.35, "asymmetry": 0.75, "isotope": "53Cr", "quadrupole_coupling_size_MHz": 4.89, "highest_NQR_line_MHz": 2.67}, "Ni": {"Vzz_1e21_V_per_m2": -0.93, "asymmetry": 0.94, "isotope": "61Ni", "quadrupole_coupling_size_MHz": 3.65, "highest_NQR_line_MHz": 2.08}, "Ir1": {"Vzz_1e21_V_per_m2": 4.67, "asymmetry": 0.23, "Vzz_axis": "along b", "isotope": "191Ir", "quadrupole_coupling_size_MHz": 92.0, "highest_NQR_line_MHz": 46.4}, "Ir2": {"Vzz_1e21_V_per_m2": 4.94, "asymmetry": 0.2, "Vzz_axis": "along b", "isotope": "191Ir", "quadrupole_coupling_size_MHz": 97.5, "highest_NQR_line_MHz": 49.1}, "Ir3": {"Vzz_1e21_V_per_m2": 8.85, "asymmetry": 0.27, "Vzz_axis": "along b", "isotope": "191Ir", "quadrupole_coupling_size_MHz": 175, "highest_NQR_line_MHz": 88.4}}}, "ground_state": {"method": "r²SCAN", "program": "our DFT code", "energy_above_hull_meV_per_atom": 6, "magnetic_order": "antiferromagnetic"}, "notes_on_the_results": {"notes": ["By Löwdin's projections in our DFT code, Ir1's d orbitals hold 7.94 electrons, and dxy + dx²−y² − (dxz + dyz)/2 − dz² is −0.06, with z along the axis of Vzz; Ir2's d orbitals hold 7.98 electrons, and dxy + dx²−y² − (dxz + dyz)/2 − dz² is −0.02, with z along the axis of Vzz; Ir3's d orbitals hold 7.96 electrons, and dxy + dx²−y² − (dxz + dyz)/2 − dz² is −0.08, with z along the axis of Vzz. These counts move charge from anions to cations, so they compare only between sites with like neighbours, and to about 0.03 electron. A positive imbalance makes Vzz more positive, but uneven p orbitals, which aren't counted, often outweigh it.", "The gradient at Ir1, Ir2 and Ir3 is less sure than the known error says.", "The gradient at Ni is less sure than the known error says. In our repeats of gradients over 0.3 × 10²¹ V/m² that passed our other checks, our DFT code's and VASP's sizes differed by over a quarter at 17 of 48 sites of Ni, against 4% of the sites of most other elements.", "At Cr1, Cr2 and Ni, a coarser mesh of k-points may change the gradient by up to a quarter, or by 0.04 × 10²¹ V/m² where it is small.", "Where the asymmetry is near 1, Vzz's sign and axis say little."]}, "run_times": {"this_property": ["Our DFT code, r²SCAN single point with electric field gradients (24 atoms, 576 k-points, spin-polarised): 3.1 min on 16 vCPUs (Intel Xeon).", "Our DFT code, r²SCAN single point with electric field gradients on a coarser k-mesh as a check (24 atoms, 270 k-points, spin-polarised): 74 s on 16 vCPUs (Intel Xeon).", "Our DFT code, r²SCAN single point (24 atoms, 270 k-points, spin-polarised): 97 s on 16 vCPUs (Intel Xeon).", "Together these used 95 vCPU-minutes."]}}